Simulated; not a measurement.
{"formula": "La3Pt8Ge", "space_group": "R3m", "property": "relaxed structure and formation energy", "method": {"name": "r²SCAN", "program": "our DFT code", "known_error": "On alloys and other crystals with few anions or none in our tests, it missed measured formation enthalpies by 0.05 eV per atom and volumes by 1.5% on average. Its competing phases and elements may have used any of our builds. Put on one zero, their energies agreed within 0.13 meV per atom in nine of ten, but about one magnetic run in fifty ended in another state."}, "notes": ["The values with spin–orbit coupling rest on a further run, with no atom moved. All the others leave it out. In our tests on six compounds, our DFT code and VASP differed by 0.01 eV per atom on average in the coupling's effect on the formation energy.", "The hull is built from a list of measured and predicted phases of these elements, in the same method. Most of those were relaxed by a learned potential and then loosely by DFT, which in a few left the potential's cell as it was.", "In our tests the cohesive energies of 22 transition metals missed by 0.4 eV per atom on average, and a compound carries its elements' errors in proportion.", "The states at the Fermi level are averaged over about 0.1 eV.", "A label such as La1 counts that element's sites, in the structure's order.", "The formation energy is relative to double hcp La, fcc Pt and diamond Ge.", "Our list of phases has no other structure of this formula, so none was compared."], "structure": {"cell": {"a": 5.535, "c": 27.043}, "sites": [["La", "3a", 0, 0, 0], ["La", "3a", 0, 0, 0.1334], ["La", "3a", 0, 0, 0.5295], ["Pt", "3a", 0, 0, 0.3214], ["Pt", "3a", 0, 0, 0.824], ["Pt", "9b", 0.1615, 0.8385, 0.409], ["Pt", "9b", 0.169, 0.831, 0.9053], ["Ge", "3a", 0, 0, 0.6732]], "relaxed_in": "r²SCAN", "before_relaxation": {"source": "a calculated one from the Alexandria database", "space_group": "R3m", "cell": {"a": 5.554, "c": 27.183}, "sites": [["La", "3a", 0, 0, 0], ["La", "3a", 0, 0, 0.1328], ["La", "3a", 0, 0, 0.5276], ["Pt", "3a", 0, 0, 0.3208], ["Pt", "3a", 0, 0, 0.8229], ["Pt", "9b", 0.1623, 0.8377, 0.4078], ["Pt", "9b", 0.1687, 0.8313, 0.9045], ["Ge", "3a", 0, 0, 0.6696]]}}, "values": {"formation_energy_eV_per_atom": -1.001, "energy_above_hull_meV_per_atom": 71, "cohesive_energy_eV_per_atom": 6.09, "band_gap_eV": 0.0, "states_at_fermi_level_per_eV_per_atom": 0.46, "unenhanced_sommerfeld_coefficient_mJ_per_K2_per_mol_of_atoms": 1.08, "density_g_per_cm3": 14.23, "volume_Å3_per_atom": 19.93, "magnetic_order": "none", "formation_energy_with_spin_orbit_eV_per_atom": -0.968, "band_gap_with_spin_orbit_eV": 0.0, "states_at_fermi_level_with_spin_orbit_per_eV_per_atom": 0.49, "dimensions_of_bonding": 3, "is_polar": true, "nearest_neighbours_Å": {"Pt–Ge": 2.49, "Pt–Pt": 2.68, "La–Pt": 3.0}, "neighbours": {"La1": "12 Pt (3 at 3.03, 3 at 3.21 and 6 at 3.44 Å), 3 Ge at 3.20 Å and 1 La at 3.61 Å", "La2": "12 Pt (6 at 3.18, 3 at 3.25 and 3 at 3.26 Å) and 4 La (1 at 3.61 and 3 at 3.62 Å)", "La3": "12 Pt (6 at 3.00, 3 at 3.36 and 3 at 3.61 Å), 3 La at 3.62 Å and 1 Ge at 3.89 Å", "Pt1": "6 Pt (3 at 2.74 and 3 at 2.83 Å), 3 La at 3.21 Å and 3 Ge at 3.23 Å", "Pt2": "6 Pt (3 at 2.73 and 3 at 2.76 Å) and 6 La (3 at 3.26 and 3 at 3.36 Å) [icosahedron]", "Pt3": "1 Ge at 2.49 Å, 6 Pt at 2.68 to 2.85 Å and 5 La (2 at 3.18, 2 at 3.44 and 1 at 3.61 Å)", "Pt4": "6 Pt (3 at 2.73, 1 at 2.74 and 2 at 2.81 Å) and 4 La (2 at 3.00, 1 at 3.03 and 1 at 3.25 Å)", "Ge": "6 Pt (3 at 2.49 and 3 at 3.23 Å) and 4 La (3 at 3.20 and 1 at 3.89 Å)"}, "lowest_mixture_of_other_formulas": [{"formula": "La7Pt16", "space_group": "I-42m", "share_of_atoms": 0.504, "formation_energy_eV_per_atom": -1.148, "structure_is_by_analogy": true}, {"formula": "LaPt3Ge", "space_group": "P4mm", "share_of_atoms": 0.351, "formation_energy_eV_per_atom": -1.016, "structure_is_by_analogy": true}, {"formula": "La2Pt8Ge", "space_group": "Amm2", "share_of_atoms": 0.145, "formation_energy_eV_per_atom": -0.949, "structure_is_from": "OQMD"}], "energy_above_that_mixture_meV_per_atom": 71}, "notes_on_the_results": {"notes": ["DFT reaches this structure both by itself and after a learned potential has taken the relaxation's first steps. No distortion of lower symmetry was looked for, except any that an order of spins or orbitals brings, so the crystal may be unstable against one.", "No lower state came from starting with parallel spins."]}, "run_times": {"relaxation_and_ground_state": ["The learned potential PET-MAD, first guess at the structure, which DFT may not use (12 atoms): 10 s on 4 vCPUs (Intel Xeon).", "Our DFT code, r²SCAN single point, 6 runs (12 atoms): from 15 s (32 k-points, spin-polarised) to 52 s (392 k-points) on 4 vCPUs (Intel Xeon), summing to 3.2 min.", "Our DFT code, r²SCAN relaxation (12 atoms, 196 k-points, 6 steps): 14 s on 16 vCPUs (AMD EPYC).", "Our DFT code, r²SCAN relaxation (12 atoms, 64 k-points, 4 steps): 21 s on 4 vCPUs (Intel Xeon).", "Our DFT code, r²SCAN single point with band energies (12 atoms, 196 k-points, bands at 98 k-points): 41 s on 16 vCPUs (Intel Xeon).", "Our DFT code, r²SCAN single point with density of states (12 atoms, 108 k-points, 864-point k-mesh for the density of states): 16 s on 16 vCPUs (AMD EPYC).", "Our DFT code, r²SCAN+SOC single point with density of states (12 atoms, 108 k-points, 864-point k-mesh for the density of states): 41 s on 16 vCPUs (AMD EPYC).", "Together these used 45 vCPU-minutes."]}}